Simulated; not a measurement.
{"formula": "AgSbS3", "space_group": "R-3", "property": "electric field gradients and quadrupole couplings", "method": {"name": "r²SCAN+rVV10", "program": "dft", "known_error": "In our tests on 74 crystals, 83 quadrupole couplings of various elements lay typically 10% from the measured ones, and within 25% four times in five, though small ones can be far off."}, "notes": ["The gradients are for atoms at rest. Vzz is the tensor's principal value of largest size. A coupling is the size of eQVzz/h, for the isotope's tabulated quadrupole moment Q (Stone, IAEA, INDC(NDS)-0833, 2021).", "Spin–orbit coupling is left out, which can move the gradients at and beside Sb. In our tests it moved some heavy elements' by next to nothing, and Bi's in Bi₂Se₃ by over half.", "The remaining notes are on the crystal's structure and ground state.", "r²SCAN+rVV10 puts Cu's and Ag's filled d levels too high, so such a compound's gap is typically 0.6 to 1.1 eV too narrow, and can close."], "structure": {"cell": {"a": 6.477, "c": 18.053}, "sites": [["Ag", "6c", 0, 0, 0.0841], ["Sb", "6c", 0, 0, 0.3351], ["S", "18f", 0.0049, 0.3783, 0.9164]], "relaxed_in": "r²SCAN+rVV10", "starting_structure": "a calculated one from the Alexandria database"}, "values": {"sites": {"Ag": {"Vzz_1e21_V_per_m2": 15.1, "asymmetry": 0.0}, "Sb": {"Vzz_1e21_V_per_m2": -0.26, "asymmetry": 0.0, "Vzz_axis": "along c", "isotope": "121Sb", "quadrupole_coupling_size_MHz": 3.45, "highest_NQR_line_MHz": 1.03}, "S": {"Vzz_1e21_V_per_m2": -11.2, "asymmetry": 0.73, "isotope": "33S", "quadrupole_coupling_size_MHz": 18.8, "highest_NQR_line_MHz": 10.2}}}, "ground_state": {"method": "r²SCAN+rVV10", "program": "dft", "energy_above_hull_meV_per_atom": 37, "magnetic_order": "none"}, "notes_on_the_results": {"notes": ["By Löwdin's projections, Sb's p orbital along the axis of Vzz holds 0.81 electrons, and the two across it 0.83 each on average. These counts move charge from anions to cations, so they compare only between sites with like neighbours, and to about 0.03 electron. In our tests an imbalance of under 0.2 electron followed the gradient poorly."]}, "run_times": {"this_property": ["r²SCAN+rVV10 single point with electric field gradients (10 atoms, 200 k-points): 14 s on 4 vCPUs (AMD EPYC).", "r²SCAN+rVV10 single point (10 atoms, 200 k-points): 34 s on 4 vCPUs (AMD EPYC).", "Together these used 3.2 vCPU-minutes."]}}